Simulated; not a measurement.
{"formula": "C22H14F2", "space_group": "P-1", "property": "electric field gradients and quadrupole couplings", "method": {"name": "r²SCAN+rVV10", "program": "dft", "known_error": "In our tests on 74 crystals, 83 quadrupole couplings of various elements lay typically 10% from the measured ones, and within 25% four times in five, though small ones can be far off."}, "notes": ["The gradients are for atoms at rest. Vzz is the tensor's principal value of largest size. A coupling is the size of eQVzz/h, for the isotope's tabulated quadrupole moment Q (Stone, IAEA, INDC(NDS)-0833, 2021). A site's number counts its element's sites in the structure's order.", "Our tests had no ²H. Where water or a CH₃, NH₃ or NH₄ group turns, a measured coupling is an average, and can be far smaller.", "The remaining notes are on the crystal's structure and ground state.", "In a crystal of molecules, the gap in r²SCAN+rVV10 was typically 35 to 45% narrower than by G₀W₀ in our tests."], "caution": "Some of these results are doubtful; see the notes after them.", "structure": {"cell": {"a": 8.346, "b": 9.147, "c": 11.003, "alpha": 87.93, "beta": 75.76, "gamma": 64.34}, "sites": [["C", "2i", 0.0148, 0.2693, 0.3254], ["C", "2i", 0.0231, 0.8216, 0.4044], ["C", "2i", 0.0265, 0.2452, 0.7866], ["C", "2i", 0.041, 0.2439, 0.1969], ["C", "2i", 0.07, 0.804, 0.2726], ["C", "2i", 0.1191, 0.2073, 0.5221], ["C", "2i", 0.153, 0.1774, 0.3845], ["C", "2i", 0.1711, 0.2794, 0.717], ["C", "2i", 0.2057, 0.1228, 0.1299], ["C", "2i", 0.2215, 0.2618, 0.5813], ["C", "2i", 0.2658, 0.3311, 0.7826], ["C", "2i", 0.3168, 0.0547, 0.3131], ["C", "2i", 0.322, 0.3995, 0.3073], ["C", "2i", 0.318, 0.8173, 0.8116], ["C", "2i", 0.3447, 0.0265, 0.1849], ["C", "2i", 0.3698, 0.2996, 0.5175], ["C", "2i", 0.3853, 0.3947, 0.1777], ["C", "2i", 0.3832, 0.8097, 0.6819], ["C", "2i", 0.4096, 0.3619, 0.7194], ["C", "2i", 0.4355, 0.2958, 0.3788], ["C", "2i", 0.436, 0.715, 0.8789], ["C", "2i", 0.4608, 0.3445, 0.5874], ["H", "2i", -0.0055, 0.258, 0.8885], ["H", "2i", 0.0645, 0.6833, 0.8497], ["H", "2i", 0.0986, 0.8624, 0.4512], ["H", "2i", 0.1132, 0.6349, 0.6204], ["H", "2i", 0.181, 0.83, 0.2194], ["H", "2i", 0.1819, 0.4841, 0.3531], ["H", "2i", 0.1795, 0.9025, 0.8595], ["H", "2i", 0.2227, 0.3436, 0.8847], ["H", "2i", 0.2929, 0.891, 0.6278], ["H", "2i", 0.2985, 0.4751, 0.1217], ["H", "2i", 0.4243, 0.9812, 0.3581], ["H", "2i", 0.4711, 0.9323, 0.1286], ["H", "2i", 0.4264, 0.6293, 0.4625], ["H", "2i", 0.4836, 0.4, 0.7695], ["F", "2i", 0.2319, 0.0959, 0.0046], ["F", "2i", 0.3745, 0.7212, 1.0057]], "relaxed_in": "r²SCAN+rVV10", "starting_structure": "a measured one from the Crystallography Open Database"}, "values": {"sites": {"C1": {"Vzz_1e21_V_per_m2": 2.67, "asymmetry": 0.04}, "C2": {"Vzz_1e21_V_per_m2": 2.83, "asymmetry": 0.14}, "C3": {"Vzz_1e21_V_per_m2": 2.79, "asymmetry": 0.38}, "C4": {"Vzz_1e21_V_per_m2": 2.2, "asymmetry": 0.24}, "C5": {"Vzz_1e21_V_per_m2": 3.21, "asymmetry": 0.14}, "C6": {"Vzz_1e21_V_per_m2": 2.41, "asymmetry": 0.46}, "C7": {"Vzz_1e21_V_per_m2": 2.16, "asymmetry": 0.48}, "C8": {"Vzz_1e21_V_per_m2": 2.93, "asymmetry": 0.21}, "C9": {"Vzz_1e21_V_per_m2": -4.46, "asymmetry": 0.9}, "C10": {"Vzz_1e21_V_per_m2": 2.22, "asymmetry": 0.05}, "C11": {"Vzz_1e21_V_per_m2": 2.75, "asymmetry": 0.4}, "C12": {"Vzz_1e21_V_per_m2": 2.85, "asymmetry": 0.01}, "C13": {"Vzz_1e21_V_per_m2": 2.82, "asymmetry": 0.01}, "C14": {"Vzz_1e21_V_per_m2": 2.29, "asymmetry": 0.2}, "C15": {"Vzz_1e21_V_per_m2": 2.36, "asymmetry": 0.2}, "C16": {"Vzz_1e21_V_per_m2": 2.4, "asymmetry": 0.47}, "C17": {"Vzz_1e21_V_per_m2": 2.22, "asymmetry": 0.22}, "C18": {"Vzz_1e21_V_per_m2": 2.69, "asymmetry": 0.04}, "C19": {"Vzz_1e21_V_per_m2": 3.14, "asymmetry": 0.16}, "C20": {"Vzz_1e21_V_per_m2": 2.13, "asymmetry": 0.5}, "C21": {"Vzz_1e21_V_per_m2": -4.47, "asymmetry": 0.9}, "C22": {"Vzz_1e21_V_per_m2": 2.82, "asymmetry": 0.12}, "H1": {"Vzz_1e21_V_per_m2": 2.89, "asymmetry": 0.07, "Vzz_axis": "towards a neighbouring C", "isotope": "2H", "quadrupole_coupling_size_MHz": 0.2, "highest_NQR_line_MHz": 0.153}, "H2": {"Vzz_1e21_V_per_m2": 2.92, "asymmetry": 0.06, "Vzz_axis": "towards a neighbouring C", "isotope": "2H", "quadrupole_coupling_size_MHz": 0.202, "highest_NQR_line_MHz": 0.155}, "H3": {"Vzz_1e21_V_per_m2": 2.85, "asymmetry": 0.06, "Vzz_axis": "towards a neighbouring C", "isotope": "2H", "quadrupole_coupling_size_MHz": 0.197, "highest_NQR_line_MHz": 0.151}, "H4": {"Vzz_1e21_V_per_m2": 2.85, "asymmetry": 0.06, "Vzz_axis": "towards a neighbouring C", "isotope": "2H", "quadrupole_coupling_size_MHz": 0.197, "highest_NQR_line_MHz": 0.151}, "H5": {"Vzz_1e21_V_per_m2": 2.87, "asymmetry": 0.05, "Vzz_axis": "towards a neighbouring C", "isotope": "2H", "quadrupole_coupling_size_MHz": 0.198, "highest_NQR_line_MHz": 0.151}, "H6": {"Vzz_1e21_V_per_m2": 2.87, "asymmetry": 0.06, "Vzz_axis": "towards a neighbouring C", "isotope": "2H", "quadrupole_coupling_size_MHz": 0.198, "highest_NQR_line_MHz": 0.152}, "H7": {"Vzz_1e21_V_per_m2": 2.92, "asymmetry": 0.06, "Vzz_axis": "towards a neighbouring C", "isotope": "2H", "quadrupole_coupling_size_MHz": 0.202, "highest_NQR_line_MHz": 0.154}, "H8": {"Vzz_1e21_V_per_m2": 2.88, "asymmetry": 0.07, "Vzz_axis": "towards a neighbouring C", "isotope": "2H", "quadrupole_coupling_size_MHz": 0.199, "highest_NQR_line_MHz": 0.152}, "H9": {"Vzz_1e21_V_per_m2": 2.84, "asymmetry": 0.06, "Vzz_axis": "towards a neighbouring C", "isotope": "2H", "quadrupole_coupling_size_MHz": 0.196, "highest_NQR_line_MHz": 0.151}, "H10": {"Vzz_1e21_V_per_m2": 2.92, "asymmetry": 0.06, "Vzz_axis": "towards a neighbouring C", "isotope": "2H", "quadrupole_coupling_size_MHz": 0.202, "highest_NQR_line_MHz": 0.155}, "H11": {"Vzz_1e21_V_per_m2": 2.87, "asymmetry": 0.06, "Vzz_axis": "towards a neighbouring C", "isotope": "2H", "quadrupole_coupling_size_MHz": 0.198, "highest_NQR_line_MHz": 0.152}, "H12": {"Vzz_1e21_V_per_m2": 2.9, "asymmetry": 0.07, "Vzz_axis": "towards a neighbouring C", "isotope": "2H", "quadrupole_coupling_size_MHz": 0.201, "highest_NQR_line_MHz": 0.154}, "H13": {"Vzz_1e21_V_per_m2": 2.86, "asymmetry": 0.06, "Vzz_axis": "towards a neighbouring C", "isotope": "2H", "quadrupole_coupling_size_MHz": 0.197, "highest_NQR_line_MHz": 0.151}, "H14": {"Vzz_1e21_V_per_m2": 2.85, "asymmetry": 0.06, "Vzz_axis": "towards a neighbouring C", "isotope": "2H", "quadrupole_coupling_size_MHz": 0.197, "highest_NQR_line_MHz": 0.151}, "F1": {"Vzz_1e21_V_per_m2": 27.0, "asymmetry": 0.17}, "F2": {"Vzz_1e21_V_per_m2": 27.2, "asymmetry": 0.16}}}, "ground_state": {"method": "r²SCAN+rVV10", "program": "dft", "energy_above_hull_meV_per_atom": 194, "magnetic_order": "none"}, "notes_on_the_results": {"notes": ["Where the asymmetry is near 1, Vzz's sign and axis say little.", "The remaining notes are on the crystal's structure and ground state.", "Its volume ends 7% smaller than in the measured structure from which it began. The calculation leaves out thermal and zero-point expansion."]}, "run_times": {"this_property": ["r²SCAN+rVV10 single point with electric field gradients (76 atoms, 60 k-points): 57 s on 16 vCPUs (Intel Xeon)."]}}